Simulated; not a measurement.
{"formula": "Rb3LiZn2F8", "space_group": "P-3m1", "property": "relaxed structure and formation energy", "method": {"name": "r²SCAN", "program": "dft", "known_error": "On oxides and halides in our tests, it missed measured formation enthalpies by 0.07 eV per atom and volumes by 1% on average. Its competing phases and elements may have used any of our builds. Put on one zero, their energies agreed within 0.13 meV per atom in nine of ten, but about one magnetic run in fifty ended in another state."}, "notes": ["A learned potential took the relaxation's first steps, and DFT finished it. No distortion of lower symmetry was looked for, except any that an order of spins or orbitals brings, so the crystal may be unstable against one.", "The hull is built from a list of measured and predicted phases of these elements, in the same method. Most of those were relaxed by a learned potential and then loosely by DFT, which in a few left the potential's cell as it was.", "A label such as Rb1 counts that element's sites, in the structure's order.", "The formation energy is relative to bcc Rb, bcc Li, hcp Zn and F₂ molecules.", "Our list of phases has no other structure of this formula, so none was compared.", "The gap of a halide in r²SCAN is typically 25 to 35% too narrow, by our tests."], "values": {"formation_energy_eV_per_atom": -2.804, "energy_above_hull_meV_per_atom": 83, "cohesive_energy_eV_per_atom": 3.79, "band_gap_eV": 5.67, "gap_is_direct": true, "least_direct_gap_eV": 5.67, "density_g_per_cm3": 3.99, "volume_Å3_per_atom": 16.24, "magnetic_order": "none", "dimensions_of_bonding": 3, "is_polar": false, "nearest_neighbours_Å": {"Zn–F": 1.85, "Li–F": 2.1, "Rb–F": 2.64}, "neighbours": {"Rb1": "12 F (6 at 3.04 and 6 at 3.37 Å)", "Rb2": "10 F (1 at 2.64, 6 at 2.93 and 3 at 2.94 Å)", "Li": "6 F at 2.10 Å [LiF₆ octahedron, angles 86 to 94°]", "Zn": "4 F (1 at 1.85 and 3 at 1.91 Å) [ZnF₄ tetrahedron, angles 102 to 116°]", "F1": "1 Zn at 1.85 Å and 4 Rb (1 at 2.64 and 3 at 3.37 Å)", "F2": "1 Zn at 1.91 Å, 1 Li at 2.10 Å and 4 Rb (2 at 2.93, 1 at 2.94 and 1 at 3.04 Å)"}, "shortest_distances_of_other_pairs_Å": {"Rb–Zn": 3.22, "Rb–Li": 3.54, "Li–Zn": 3.99}, "lowest_mixture_of_other_formulas": [{"formula": "Rb3Zn2F7", "space_group": "I4/mmm", "share_of_atoms": 0.857, "formation_energy_eV_per_atom": -2.84, "structure_is_by_analogy": true}, {"formula": "LiF", "space_group": "Fm-3m", "share_of_atoms": 0.143, "formation_energy_eV_per_atom": -3.171, "structure_is_from": "the Materials Project"}], "energy_above_that_mixture_meV_per_atom": 83}, "structure": {"cell": {"a": 5.837, "c": 7.706}, "sites": [["Rb", "1a", 0, 0, 0], ["Rb", "2d", "1/3", "2/3", 0.359], ["Li", "1b", 0, 0, 0.5], ["Zn", "2d", "1/3", "2/3", 0.7769], ["F", "2d", "1/3", "2/3", 0.0168], ["F", "6i", 0.1631, 0.8369, 0.6686]], "relaxed_in": "r²SCAN", "before_relaxation": {"source": "a calculated one from the Alexandria database", "space_group": "P-3m1", "cell": {"a": 5.979, "c": 7.852}, "sites": [["Rb", "1a", 0, 0, 0], ["Rb", "2d", "1/3", "2/3", 0.3554], ["Li", "1b", 0, 0, 0.5], ["Zn", "2d", "1/3", "2/3", 0.7762], ["F", "2d", "1/3", "2/3", 0.0159], ["F", "6i", 0.1637, 0.8363, 0.669]]}}, "notes_on_the_results": {"notes": ["Through its 6 F, Li shares corners with 6 Zn. Through its 4 F, Zn shares corners with 3 Li. That count leaves out Rb.", "No moments survive from a start with parallel spins.", "The band gap is direct, at Γ."]}, "run_times": {"relaxation_and_ground_state": ["The learned potential PET-MAD, first guess at the structure, which DFT may not use (14 atoms): 16 s on 4 vCPUs (AMD EPYC).", "r²SCAN single point, 2 runs (14 atoms): 10 s (48 k-points, spin-polarised) and 15 s (240 k-points) on 4 vCPUs (Intel Xeon).", "r²SCAN relaxation (14 atoms, 48 k-points, 4 steps): 14 s on 4 vCPUs (Intel Xeon).", "r²SCAN single point with band energies, 2 runs (14 atoms, 48 k-points): 11 s (bands at 19 k-points) and 13 s (bands at 38 k-points) on 4 vCPUs (Intel Xeon).", "Together these used 5.3 vCPU-minutes."]}}